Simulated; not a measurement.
{"fragment": "Al(acac)Cl2", "formula": "AlC5H7O2Cl2", "abbreviations": {"acac": "acetylacetonate, C5H7O2"}, "face": "RhAl(110)", "about": "Part of a network of reactions for the thermal atomic layer deposition of RhAl on itself. The slab was cut from the crystal at rev-vdW-DF2's lattice (a = 2.990 Å), and is 6.4 Å thick, with its lowest 50% of atoms held and Al and Rh outermost. In rev-vdW-DF2 it had the lowest surface energy of 8 endings of 5 low-index faces that aren't polar, each in its smallest cell, at chemical potentials midway between those of the film's equilibria with its two neighbouring solids. In rev-vdW-DF2's tests of this slab with Cl, CO and an adatom, a finer k-mesh than the energies' moved an energy of adsorption by up to 0.04 eV (2.3%), a wider cell (where the site was the same) by 0.009 eV (0.5%), and more held layers by 0.06 eV (3.7%), where the percentages are of those energies' mean size.", "method": "Plane-wave PAW DFT. rev-vdW-DF2 made the structures and vibrations, from starts that learned potentials proposed, and r²SCAN+rVV10, optB88-vdW and RPBE are single points on those structures. optB88-vdW is close kin to rev-vdW-DF2, so their agreement shows little, and RPBE has no dispersion, so it binds large fragments too weakly. A star marks what is adsorbed. Each fragment is alone in its cell on a clean face, where a film that grows is crowded and rough. Energies are electronic, with no zero-point energy unless they say so. The slab is Al56Rh56, with its lowest 56 atoms held, in a cell of 1.77 nm² by 25 Å, with a dipole correction. Its k-mesh is 2×2 shifted for structures and 2×2 shifted for energies, which are extrapolated from a Gaussian smearing of 0.2 eV. Each energy had a search for lower electronic states. rev-vdW-DF2's also tested for a magnet, and the other methods have spin only where it found one. Free molecules and solids were relaxed in rev-vdW-DF2 too, in cells and meshes of their own, and each method has one cutoff for them and the slab. Atoms count as bonded within 1.22 times the sum of their covalent radii plus 0.1 Å, and hollows of different stacking aren't told apart. Wavenumbers are with the slab held still, so by the reduced mass the stretch of a bond to one of its atoms is too low, by up to about half where that atom is much the lighter.", "search": "The learned potential PET-MAD relaxed 112 starts, which were made by docking it at random sites. It then tried 96 changes to the lowest. Another learned potential relaxed 144 more starts. DFT relaxed 4 of the proposed structures.", "known_errors": ["Against 9 binding energies of H, O and small molecules on Ru, Rh and Ir, derived from measurements, the mean absolute error was 0.33 eV (29% of the mean size) in rev-vdW-DF2, 0.49 (43%) in r²SCAN+rVV10, 0.33 (29%) in optB88-vdW and 0.29 (25%) in RPBE. In rev-vdW-DF2, all of them were too strong. RPBE's error is mostly that of NH₃ and two alkanes, which it binds too weakly or not at all. In rev-vdW-DF2, 7 differences between them of over 0.2 eV (0.61 on average) were 25% off, and 100% had the right sign. So rev-vdW-DF2 missed our pass mark (0.2 eV and 25%, with differences under 50% off and 85% right in sign). Trends between faces are barely tested. No measured case had a halogen, a precursor or a large ligand, or was on Mo or a compound.", "In all 26 whole reactions that were checked against tabulated enthalpies (of metal halides, carbonyls and RuO₄), all four methods put the way from the gaseous precursor to the film too far uphill, by a mean 1.6 to 1.9 eV a molecule (47% to 57% of the mean size). Their spread doesn't show this error, and how it's shared among the steps is unknown.", "A random 75 early fragments were searched again, about three times as hard and from another seed. In rev-vdW-DF2 that found a state over 0.1 eV lower (3% of a mean formation energy) in 6 of them, by at most 0.8 eV. The larger ones among them had had about 50 to 65 starts on PET-MAD, where later ones have 112."], "first_starts_that_became_something_else_on_PET-MAD": {"Al(acac)Cl* + Cl*": 65}, "adsorption_energy_eV": {"reaction": "Al(acac)Cl2(g) → Al(acac)Cl2*", "rev-vdW-DF2": -1.65, "r²SCAN+rVV10": -1.96, "optB88-vdW": -1.65, "RPBE": 0.68, "range": "2.64 eV, 178% of their mean size (0.31 eV without RPBE)", "signs": "differ, but only by RPBE's"}, "formation_energy_eV": {"reaction": "Al(solid) + 5 CH4(g) + 2 H2O(g) + 2 HCl(g) → Al(acac)Cl2* + 9.5 H2(g)", "rev-vdW-DF2": -0.55, "r²SCAN+rVV10": -0.4, "optB88-vdW": -0.98, "RPBE": 2.92, "range": "3.90 eV, 322% of their mean size (0.58 eV without RPBE)", "signs": "differ, but only by RPBE's"}, "desorption": {"about": "Whole, by detailed balance with an ideal gas, assuming that every collision sticks with no barrier, on 15 sites a nm². It may react sooner. The adsorbate's atoms vibrate harmonically on a rigid slab, with imaginary modes and those under 50 cm⁻¹ raised to that, which understates the entropy of what is loosely bound.", "°C": [200, 300, 400], "rev-vdW-DF2_zero_point_change_on_adsorbing_eV": -0.02, "free_energy_of_adsorption_at_10_Pa_eV": {"rev-vdW-DF2": [-0.06, 0.27, 0.6], "r²SCAN+rVV10": [-0.37, -0.04, 0.29], "optB88-vdW": [-0.06, 0.27, 0.6]}, "log10_rate_constant_per_s": {"rev-vdW-DF2": [3.1, 6.1, 8.2], "r²SCAN+rVV10": [-0.2, 3.4, 5.9], "optB88-vdW": [3.1, 6.1, 8.2], "range": [3.3, 2.7, 2.3]}, "unbound_at_this_structure_or_too_weakly_bound_for_a_rate_in": ["RPBE"]}, "in_rev-vdW-DF2": {"bonded": "Al to 1 Al; C to 1 Rh (×3); O to 1 Al (×2); Cl to 1 Rh", "bonds_to_the_slab_Å": {"Al1–Al(s)": [3.15], "C6–Rh(s)": [2.17], "O7–Al(s)": [1.97], "C8–Rh(s)": [2.23], "C10–Rh(s)": [2.2], "O15–Al(s)": [1.91], "Cl17–Rh(s)": [2.63]}, "own_bonds_Å": {"C2–C6": 1.51, "Al1–O7": 1.8, "C6–O7": 1.46, "C6–C8": 1.44, "C8–C10": 1.48, "C10–C11": 1.52, "Al1–O15": 1.81, "C10–O15": 1.48, "Al1–Cl16": 2.11, "Al1–Cl17": 2.15}, "bader_charge_e": -1.23, "bader_charges_e": {"Al1": 2.46, "C2": 0.04, "C6": 0.3, "O7": -1.4, "C8": -0.11, "C10": 0.27, "C11": 0.04, "O15": -1.41, "Cl16": -0.8, "Cl17": -0.74}, "work_function_eV": {"clean": 5.02, "with_it": 4.86}, "d_band_centre_of_the_bonded_atoms_when_clean_eV": -1.62, "largest_move_of_a_slab_atom_Å": 0.25, "wavenumbers_cm-1": "60 67 74 106 112 140 145 170 187 214 226 251 272 293 300 314 368 408 416 447 515 528 552 604 633 719 746 747 896 917 986 1001 1016 1030 1098 1157 1221 1352 1355 1382 1403 1418 1424 1425 2887 2918 2948 3001 3003 3018 3034", "poses_and_their_eV_above_it_on_the_structures_mesh": [["Al to 1 Al; C to 1 Rh (×3); O to 1 Al (×2); Cl to 1 Rh", 0.0], ["C to 1 Rh (×2); O to 1 Al; Cl to 1 Rh", 0.26], ["Al to 1 Al; C to 1 Rh; O to 1 Al; C to 1 Al; Cl to 1 Rh", 0.47]], "structure_Å": "Al1 0.00 0.00 2.88; C2 3.42 -1.35 2.80; H3 4.15 -0.62 2.39; H4 3.21 -1.05 3.84; H5 3.89 -2.34 2.80; C6 2.14 -1.34 2.01; O7 1.58 0.00 2.02; C8 1.30 -2.51 2.03; H9 1.78 -3.39 2.47; C10 -0.18 -2.64 1.92; C11 -0.83 -3.47 3.01; H12 -1.91 -3.56 2.84; H13 -0.40 -4.48 3.04; H14 -0.67 -2.99 4.00; O15 -0.78 -1.29 1.88; Cl16 0.20 -0.44 4.93; Cl17 -0.97 1.87 2.46; Al(s) -0.72 -1.04 -0.01; Rh(s) 2.03 -2.07 -0.03; Al(s) 1.84 0.62 0.16; Rh(s) -0.45 -3.62 -0.04; Rh(s) -0.62 1.55 -0.13"}, "run_times": ["a search for a fragment's poses with the learned potential PET-MAD (129 atoms): 910 s on 16 vCPUs (AMD EPYC).", "relaxations with a learned potential, and not DFT (129 atoms): 34 s on one shared H100.", "rev-vdW-DF2 relaxation of a slab, 5 runs (112 to 129 atoms): 67 to 585 s each on 16 vCPUs (AMD EPYC, Intel Xeon).", "rev-vdW-DF2 single point on a slab, with a search for lower electronic states, 3 runs (112 to 129 atoms): 44 to 765 s each on 16 vCPUs (AMD EPYC, Intel Xeon).", "r²SCAN+rVV10 single point on a slab, with a search for lower electronic states, 2 runs (112 to 129 atoms): 162 to 207 s each on 16 vCPUs (AMD EPYC).", "optB88-vdW single point on a slab, with a search for lower electronic states, 2 runs (112 to 129 atoms): 58 to 86 s each on 16 vCPUs (AMD EPYC, Intel Xeon).", "RPBE single point on a slab, with a search for lower electronic states, 2 runs (112 to 129 atoms): 45 to 129 s each on 16 vCPUs (AMD EPYC, Intel Xeon).", "rev-vdW-DF2 force constants of an adsorbate by finite differences in the DFT code, 3 runs (129 atoms): 936 to 2,672 s each on 16 vCPUs (AMD EPYC, Intel Xeon)."]}